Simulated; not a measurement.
{"formula": "Ti2Co3Si", "space_group": "P6_3/mmc", "property": "electron–phonon coupling and superconductivity", "method": {"name": "An attempt at harmonic phonons and their coupling to the electrons by linear response in r²SCAN, without spin–orbit coupling, and then at the isotropic Eliashberg equations, with an assumed μ* of 0.13, the conventional value (arXiv:cond-mat/9604124), which we take at the phonons' root mean square energy", "program": "dft", "known_error": "In our tests on 39 superconductors it gave 0.3 to 5.5 times the measured transition temperature, and typically 1.3 times, on 20 its λ was typically 1.5 times the value inferred from experiment, and a few metals that hardly superconduct, or don't, got transitions of up to 12 K."}, "notes": ["The DFT code relaxed the crystal again in r²SCAN, where its volume is the same. Linear response gave its harmonic phonons and their coupling to the electrons, on a mesh that stands for a supercell 14 Å wide. The electrons' smearing of 0.4 eV, with which the phonons were calculated, can hide a weak charge-density wave. For the sums over the Fermi surface, the phonons and their coupling were interpolated onto a much denser mesh.", "Spin fluctuations are left out, and if they are strong here they would lower the transition, or remove it.", "The remaining notes are on the crystal's structure and ground state.", "r²SCAN puts the magnetic metals Cr, Fe and Co too low in energy beside many of their compounds, so one that has been made can seem unstable, most of all where that element is among its competing phases."], "caution": "Some of these results are doubtful; see the notes after them.", "values": {"electron_phonon_coupling_lambda": null, "superconducting_temperature_K": null}, "structure": {"cell": {"a": 4.785, "c": 7.295}, "sites": [["Ti", "4f", "1/3", "2/3", 0.061], ["Co", "6h", 0.8291, 0.6582, 0.25], ["Si", "2a", 0, 0, 0]], "relaxed_in": "r²SCAN", "starting_structure": "a calculated one from the Open Quantum Materials Database"}, "ground_state": {"method": "r²SCAN", "program": "dft", "energy_above_hull_meV_per_atom": 94, "magnetic_order": "ferromagnetic", "kind_of_order_is_decided_in_this_method": false}, "notes_on_the_results": {"notes": ["No value is given. The ground state has moments, which a run in PBEsol didn't keep, and this calculation is of the crystal without them.", "The run's numbers follow all the same. They may be far off.", "Coupling: λ = 0.80, with 1.00 states per eV per atom at r²SCAN's Fermi level. The density of states is averaged over much less than 0.1 eV, and a mean over that range differs from it. The phonons that couple have a logarithmic mean of 19.1 meV and a root mean square of 22.7 meV, so λ⟨ω²⟩ = 409 meV². That product goes inversely as the mass of the atoms that move, so it weighs light atoms most, and compares the strength of scattering only between crystals of like masses. The highest phonon is 59.1 meV.", "Phonons under 19.0 meV give half of λ. By wavevector, the 47% of the zone that couples most strongly gives half. The three lowest of the 36 branches give 24%. By the atoms that move, Ti gives 0.37, Co gives 0.37 and Si gives 0.06.", "Transition: the isotropic Eliashberg equations give 7.8 K with an assumed repulsion of μ* = 0.13 at the phonons' root mean square energy, 10.0 K with 0.10 and 5.9 K with 0.16. McMillan's formula gives 8.3 K, and Allen and Dynes's 8.6 K.", "The anisotropic equations, which let the gap vary over the Fermi surface as it can in a clean crystal, and follow the density of states away from the Fermi level, give 8.1 K. At a quarter of that temperature, the middle 90% of the states at the Fermi level have gaps of 1.11 to 1.45 meV, a spread of 27% of their mean.", "The coupling makes the electrons 1 + λ = 1.80 times as heavy, and with that their heat capacity over the temperature is γ = 25.50 mJ/(mol K²) per formula unit. The bands alone give a plasma energy of E = 3.3 eV and a Fermi speed of v = 0.22 × 10⁶ m/s, in the mean over directions. Without defects, the London penetration depth is then ħc√(1 + λ)/E = 81 nm. Mitrović's fit gives a superconducting gap of Δ = 1.24 meV for the isotropic transition, and so a coherence length of ħv/(πΔ(1 + λ)) = 20.9 nm.", "With an eighth of the points on the mesh for the Fermi surface, λ comes out within 1%, and the transition 0.1 K higher. The full mesh's density of states is within 3% of the converged one. The phonons' own mesh wasn't refined. At q = (0.5, 0, 0) and q = (0.5, 0, 0.5) in the reciprocal axes of the cell that is given, where a distortion would double the primitive cell, the phonons are merely interpolated, so an instability there could be missed.", "The remaining notes are on the crystal's structure and ground state.", "The magnetic order is undecided, since the lowest states are too close to rank with confidence. DFT often gives a metal weak moments that the real one lacks, so this one's may not be real."]}, "run_times": {"this_property": ["r²SCAN single point, 2 runs (12 atoms): 4 s (100 k-points) and 9 s (847 k-points) on 4 vCPUs (AMD EPYC).", "r²SCAN relaxation (12 atoms, 320 k-points, 3 steps): 8 s on 16 vCPUs (AMD EPYC).", "r²SCAN DFPT electron–phonon coupling with its ground state, Boltzmann resistivity and Eliashberg equations (12 atoms, 144 k-points, 18-point q-mesh, 3,888-point fine k- and q-mesh): 13 min on 60 vCPUs (Intel Xeon).", "Together these used 13 vCPU-hours."]}}